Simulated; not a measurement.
{"title": "Diffusion of H through Mo₃Si, as an interstitial", "series": ["H in silicides, between the sites", "Light impurities in Mo₃Si, between the sites"], "method": "Plane-wave PAW DFT in VASP 6.6.1, in a neutral periodic cell of the ideal crystal, of fixed size, with no spin–orbit coupling. The supercells have no spin, though PBEsol tested the guest's main structures for a moment. The learned potentials PET-MAD-S 1.6 and PET-OMat-S 1.0 proposed structures and shaped the optimiser's steps, and give none of the values. r²SCAN relaxed them with quicker settings: a coarse 2×2×2 k-mesh, a smearing of 0.2 eV, a cutoff of 400 eV, and softer PAW datasets, some with fewer semicore shells. Those also gave the guest's force constants, by central differences with the host held still. Its final energies are single points at 500 eV, with the recommended or harder datasets, on a 4×4×4 mesh in the coarse mesh's density (Harris's energy), extrapolated from a smearing of 0.1 eV to none. For those each structure was given any symmetry that it had within 0.1 Å, and stretched to those datasets' lattice, which was relaxed at 800 eV. r²SCAN+rVV10, PBEsol and RPBE gave single points at those structures on the coarse mesh, stretched to each one's own lattice (for r²SCAN+rVV10 only to first order, by the pressure), and take r²SCAN's correction for the mesh and its force constants. Each relaxed its own gases and elements.", "search": "Between them the potentials found 13 forms and tried 135 paths. r²SCAN's runs on those that could matter numbered 9 for single points, 4 for relaxations and 2 for searches for saddles. Each new saddle that converged was followed down to its ends. Twenty random cases were searched again, harder and from another seed but with the same potentials. They gave no path that was over 0.02 eV (1%) lower. The guest may push out a host atom that stays near, but the crystal has no other defect. In a real film, grain boundaries are often much faster than the lattice.", "definitions": "A migration barrier is the highest saddle of the lowest path found on which the guest can travel without end in those directions, over its lowest form. Directions are on the conventional cell's three axes. The diffusivity is a lone interstitial's, from harmonic transition-state theory for each hop found, summed over the crystal's network of them. It counts only the guest's own vibrations, and leaves out the host's, tunnelling, recrossing, expansion, melting and changes of phase. The theory fails where a barrier is under a few kT, and an error of 0.1 eV is 0.75 decades at 400 °C. The activation energy and D₀ are those of the tangent to ln D against 1/kT. The permeability is the interstitials' steady flux times a film's thickness, with 1 bar of each named gas on one side and no guest on the other. It assumes a dilute solution, surfaces in equilibrium with the gases, and that no compound of the guest forms, so under a reactive gas it's only a coefficient, to be scaled down to the guest's real activity. A relaxation volume is the defect's swelling of the crystal at a fixed shape: the rise in the cell's pressure times its volume, over the bulk modulus for an even scaling of the perfect crystal. A free crystal's can differ much where the crystal is anisotropic or its atoms shift under pressure, and a small one even in sign. The strain energy is roughly what the even swelling would release, and hasn't been taken off.", "known_errors": "The main method was set against measurements of hydrogen in compounds: 1 of its activation energies was off by 22% (0.10 eV too high). That had too few cases for a verdict. Any other quantity here is unchecked. In tests, a still finer mesh moved barriers by up to 0.04 eV (3%) in eight cases, harder datasets at 600 eV by up to 0.01 eV (1%) in six, and a self-consistent density by as much in five. The fine mesh's own correction can be 0.2 eV (about 10%), so the path that the coarse one chose may not be quite the lowest. The cell's size wasn't tested. Relaxation volumes come from the coarse mesh, and were up to 12% off for five interstitials, and probably about 20% for copper's vacancy, though one doubtful test gave 50%. A hop that seemed to lie well under the highest had only one single point, which can miss its top.", "host": {"name": "Mo₃Si", "structure": "Cr₃Si type (A15)", "space_group": "Pm-3n (223)", "r²SCAN lattice constants, Å": [4.89, 4.89, 4.89], "r²SCAN bulk modulus, under a uniform stretch with no relaxation, GPa": 265, "supercell": "128 sites, about 14 Å or more from their images", "formation energy, eV per atom": {"r²SCAN": -0.33, "r²SCAN+rVV10": -0.34, "PBEsol": -0.37, "RPBE": -0.31}, "r²SCAN mean Bader charges, e": {"Mo": 0.2, "Si": -0.61}}, "traps": "In r²SCAN, the Mo vacancy binds this guest by 1.04 eV. In r²SCAN, the Si vacancy binds this guest by 1.36 eV. Such traps lower the effective diffusivity, but not the steady permeation by interstitials.", "values": {"migration barrier in all three dimensions, eV": {"static": {"r²SCAN": 0.36, "r²SCAN+rVV10": 0.35, "PBEsol": 0.33, "RPBE": 0.33}, "with zero-point energies": {"r²SCAN": 0.28, "r²SCAN+rVV10": 0.28, "PBEsol": 0.25, "RPBE": 0.26}}, "agreement": "r²SCAN, r²SCAN+rVV10, PBEsol and RPBE put the lowest static barrier from 0.33 to 0.36 eV, a spread of 8% of r²SCAN's value.", "diffusivity": {"log₁₀ D, with D in m²/s": {"100 °C": {"r²SCAN": -10.2, "r²SCAN+rVV10": -10.2, "PBEsol": -10.1, "RPBE": -9.9}, "400 °C": {"r²SCAN": -8.6, "r²SCAN+rVV10": -8.6, "PBEsol": -8.5, "RPBE": -8.4}, "800 °C": {"r²SCAN": -7.9, "r²SCAN+rVV10": -7.9, "PBEsol": -7.9, "RPBE": -7.8}}, "activation energy at 400 °C, eV": {"r²SCAN": 0.26, "r²SCAN+rVV10": 0.26, "PBEsol": 0.24, "RPBE": 0.24}, "log₁₀ D₀ at 400 °C, with D₀ in m²/s": {"r²SCAN": -6.6, "r²SCAN+rVV10": -6.7, "PBEsol": -6.7, "RPBE": -6.7}}, "r²SCAN's diffusivity of deuterium over that of H": {"100 °C": 0.55, "400 °C": 0.69, "800 °C": 0.71}, "log₁₀ of the permeability, in atoms m⁻¹ s⁻¹": {"under H₂": {"100 °C": {"r²SCAN": 0.0, "r²SCAN+rVV10": 0.3, "PBEsol": 2.6, "RPBE": -0.6}, "400 °C": {"r²SCAN": 8.5, "r²SCAN+rVV10": 8.7, "PBEsol": 9.9, "RPBE": 8.1}, "800 °C": {"r²SCAN": 12.4, "r²SCAN+rVV10": 12.5, "PBEsol": 13.3, "RPBE": 12.2}}}}, "the lowest form, in r²SCAN": {"form": "The guest lies 1.73 Å from the nearest site, which is one of Mo.", "guest's nearest atoms' distances, Å": {"Mo": [1.8, 1.8, 1.8, 1.8]}, "guest's Bader charge, e": -0.48, "guest's Bader volume, Å³": 3.2, "quanta of the guest's vibrations, meV": [158, 158, 229], "relaxation volume, Å³": 3.4, "strain energy of the fixed cell, eV": 0.01, "atoms around the guest (x y z from it, Å)": "Mo 0.00 1.26 -1.28; Mo 0.00 -1.26 -1.28; Mo 1.26 0.00 1.28; Mo -1.26 0.00 1.28; Si 2.46 0.00 -1.23; Si 0.00 2.46 1.23; Si -2.46 0.00 -1.23; Si 0.00 -2.46 1.23; Mo 2.45 2.45 0.00; Mo -2.45 2.45 0.00; Mo 2.45 -2.45 0.00; Mo -2.45 -2.45 0.00"}, "the highest saddle for travel in all three dimensions, in r²SCAN": {"on a hop in which": "the guest moves 1.13 Å", "form": "The guest lies 1.53 Å from the nearest site, which is one of Si.", "guest's nearest atoms' distances, Å": {"Si": [1.72], "Mo": [1.76, 1.77]}, "guest's Bader charge, e": -0.61, "guest's Bader volume, Å³": 3.8, "quanta of the guest's vibrations across the path, meV": [172, 227], "relaxation volume, Å³": 3.1, "strain energy of the fixed cell, eV": 0.0, "atoms around the guest (x y z from it, Å)": "Si -1.35 -0.51 0.93; Mo 0.02 -0.47 -1.70; Mo 1.32 0.80 0.86; Mo 1.25 -1.68 0.83; Mo -1.21 1.99 -0.40; Si 1.25 2.00 -1.63; Mo -2.43 -0.46 -1.62; Mo 2.48 -0.45 -1.62; Mo -1.20 1.98 2.05; Mo -1.21 -2.90 -0.40; Mo 0.01 -0.46 3.28"}, "path": {"about": "These hops can be repeated without end, with any steps between forms that differ by under 0.35 Å, which are taken to have no barrier and aren't listed. Energies here are r²SCAN's with the quicker settings, which can be 0.1 eV or more off, over form A, which is the lowest. A form with no energy wasn't fully relaxed in DFT, and its shape may be a learned potential's.", "forms": {"A": {"energy, eV": 0.0, "form": "The guest lies 1.73 Å from the nearest site, which is one of Mo.", "guest's nearest atoms' distances, Å": {"Mo": [1.8, 1.8, 1.8, 1.8]}}, "B": {"energy, eV": 0.19, "form": "The guest lies 1.63 Å from the nearest site, which is one of Si.", "guest's nearest atoms' distances, Å": {"Si": [1.78], "Mo": [1.79, 1.81, 1.81]}}, "C": {"energy, eV": 0.12, "form": "The guest lies 1.75 Å from the nearest site, which is one of Si.", "guest's nearest atoms' distances, Å": {"Mo": [1.82, 1.82, 1.82], "Si": [1.87]}}}, "hops": [{"from": "A", "to": "B", "in which": "the guest moves 1.1 Å", "top, eV": 0.28}, {"from": "B", "to": "C", "in which": "the guest moves 1.13 Å", "top, eV": 0.37}, {"from": "C", "to": "B", "in which": "the guest moves 1.13 Å", "top, eV": 0.37}, {"from": "B", "to": "A", "in which": "the guest moves 1.1 Å", "top, eV": 0.28}]}, "run_times": ["a perfect crystal, relaxed in r²SCAN in VASP, 4 runs (1 to 8 atoms): 74 to 553 s each on 32 vCPUs (AMD EPYC, Intel Xeon).", "a perfect crystal, relaxed in PBEsol in VASP, 3 runs (1 to 8 atoms): 35 to 186 s each on 32 vCPUs (AMD EPYC).", "a perfect crystal, relaxed in RPBE in VASP, 3 runs (1 to 8 atoms): 33 to 226 s each on 32 vCPUs (AMD EPYC, Intel Xeon).", "a perfect crystal, relaxed in r²SCAN+rVV10 in VASP, 3 runs (1 to 8 atoms): 50 to 246 s each on 32 vCPUs (AMD EPYC).", "a reference gas, relaxed in r²SCAN in VASP, with its vibrations (2 atoms): 197 s on 16 vCPUs (AMD EPYC).", "a reference gas, relaxed in PBEsol in VASP, with its vibrations (2 atoms): 195 s on 16 vCPUs (AMD EPYC).", "a reference gas, relaxed in RPBE in VASP, with its vibrations (2 atoms): 90 s on 16 vCPUs (AMD EPYC).", "a reference gas, relaxed in r²SCAN+rVV10 in VASP, with its vibrations (2 atoms): 550 s on 16 vCPUs (AMD EPYC).", "single points in r²SCAN and r²SCAN+rVV10 in VASP, with Bader charges by critic2, and r²SCAN's levels on the fine mesh, 6 runs (128 to 129 atoms): 6,544 to 18,278 s each on 32 vCPUs (AMD EPYC, Intel Xeon).", "a PBEsol single point in VASP, on the coarse mesh, 6 runs (128 to 129 atoms): 1,063 to 1,562 s each on 16 vCPUs (AMD EPYC, Intel Xeon).", "a RPBE single point in VASP, on the coarse mesh, 6 runs (128 to 129 atoms): 1,124 to 2,197 s each on 16 vCPUs (AMD EPYC, Intel Xeon).", "a search for forms and paths with the learned potential PET-MAD-S 1.6, which only proposes structures (129 atoms): 2,803 s on 8 vCPUs (AMD EPYC).", "a search for forms and paths with the learned potential PET-OMat-S 1.0, which only proposes structures (129 atoms): 1,167 s on 8 vCPUs (Intel Xeon).", "the choice of the next runs, with any further paths from the learned potential PET-MAD-S 1.6, 4 runs: 2 to 3 s each on 4 vCPUs (AMD EPYC, Intel Xeon).", "a r²SCAN single point in VASP, to screen a proposed structure, 9 runs (129 atoms): 974 to 1,904 s each on 16 vCPUs (AMD EPYC, Intel Xeon).", "a r²SCAN relaxation in VASP, with the guest's force constants, 4 runs (129 atoms): 3,919 to 6,184 s each on 32 vCPUs (AMD EPYC).", "a r²SCAN search for a saddle in VASP, with the guest's force constants and a descent to its ends, 2 runs (129 atoms): 5,197 to 7,807 s each on 32 vCPUs (AMD EPYC).", "PBEsol single points in VASP, with and without spin, 2 runs (129 atoms): 2,942 to 3,696 s each on 16 vCPUs (AMD EPYC, Intel Xeon)."]}